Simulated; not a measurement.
{"formula": "KSrBi", "space_group": "Pnma", "property": "band gap under pressure", "method": {"name": "r²SCAN+rVV10, from cells of slightly less and more volume with the shape and atoms relaxed, at 0 K", "program": "dft", "known_error": "In our tests of r²SCAN on nine mostly stiff crystals without moments, the gap's dE/d ln V was on average 1.0 eV from the measured one and its dE/dP 7 meV per GPa, though a soft crystal's error per GPa can be many times that."}, "notes": ["The slopes leave out spin–orbit coupling, which can change them.", "The remaining notes are on the crystal's structure and ground state.", "Without spin–orbit coupling, the gap in r²SCAN+rVV10 of a compound of Pb, Bi or Po can be far wider than the real one, as it is in PbTe and Bi₂Te₃.", "With spin–orbit coupling a gap in r²SCAN+rVV10 is usually too narrow, so it needn't be nearer the real one than the gap without."], "structure": {"cell": {"a": 8.99, "b": 5.53, "c": 9.904}, "sites": [["K", "4c", 0.0137, 0.25, 0.1786], ["Sr", "4c", 0.1543, 0.25, 0.5811], ["Bi", "4c", 0.2782, 0.25, 0.8992]], "relaxed_in": "r²SCAN+rVV10", "starting_structure": "a calculated one from the Open Quantum Materials Database"}, "values": {"gap_slope_with_pressure_meV_per_GPa": 80.8, "gap_slope_with_log_volume_eV": -1.48, "least_direct_gap_slope_with_log_volume_eV": -1.31, "hydrostatic_bulk_modulus_GPa": 18.3}, "ground_state": {"method": "r²SCAN+rVV10", "program": "dft", "energy_above_hull_meV_per_atom": 0, "band_gap_eV": 1.24, "band_gap_with_spin_orbit_eV": 0.93, "magnetic_order": "none"}, "notes_on_the_results": {"notes": ["With 2% less and more volume (steps of 0.02 in ln V), and the shape and atoms relaxed, the pressure changes by +0.37 and −0.36 GPa, which is a bulk modulus of 18.3 GPa. Each 1% of volume changes a by 0.71%, b by 0.16% and c by 0.13%.", "The r²SCAN+rVV10 gap changes by +27 meV when squeezed and by −32 meV when stretched, so dE/d ln V is −1.48 eV and dE/dP is 80.8 meV per GPa.", "The least direct gap changes by +24 meV when squeezed and by −28 meV when stretched, so its dE/d ln V is −1.31 eV and its dE/dP is 71.5 meV per GPa."]}, "run_times": {"this_property": ["r²SCAN+rVV10 relaxation in a fixed cell, 8 runs (12 atoms, 90 k-points): from 14 s (1 step) to 34 s (4 steps) on 16 vCPUs (Intel Xeon), summing to 2.9 min.", "r²SCAN+rVV10 single point with band energies, 3 runs (12 atoms, 24 k-points, bands at 53 k-points): 10 to 16 s each on 16 vCPUs (Intel Xeon), summing to 41 s.", "Together these used 57 vCPU-minutes."]}}